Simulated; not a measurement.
{"formula": "Zr4SnC2P", "space_group": "P-6m2", "property": "orbital make-up of the electronic states", "method": {"name": "r²SCAN, with Löwdin's projections of the states", "program": "our DFT code", "known_error": "In our tests on 61 crystals, our DFT code and VASP agreed within 0.05 eV on a centre and 1 point on a share nine times in ten, but another choice of orbitals often changes a share by 10 to 60% of itself, and typically moves a centre by 0.1 eV, or by 0.3 for an early metal's d and 0.7 for a metal's p."}, "notes": ["Our DFT code projects the states on free atoms' orbitals, made orthogonal by Löwdin's method, and our own script averages over energy, so counts and shares are approximate.", "A shell's centre is the mean energy of the middle 80% of its filled states, over all its element's atoms, and its marks are the means around their 10% and 90% points. Its count includes its share of the bonds, so a formally empty shell has one too.", "Energies are from the Fermi level, and states are counted down to −17 eV. A shell may have gaps between its marks, so its centre is a mean and needn't be a level. Weight in a distant band can pull a mark far out, and the centre too.", "Densities of states are of both spins, and are converged to about 5%, except beside narrow peaks and in dips. Those at the Fermi level are averaged over about 0.1 eV, so beside a steep edge they take in its tail.", "The rest of the states lies in shells that aren't named, such as most elements' outer s, or in no orbital, as between the atoms. Most metals' empty p shells aren't projected on, so their neighbours' counts and shares take in part of that weight.", "These states are calculated without spin–orbit coupling, which would split Sn 5p."], "values": {"filled_shells": {"Zr 4d": {"electrons_per_atom": 2.9, "centre_eV": null, "lower_mark_eV": null, "upper_mark_eV": -0.5}, "Sn 5s": {"electrons_per_atom": 1.5, "centre_eV": -7.49, "lower_mark_eV": -9.5, "upper_mark_eV": -3.9}, "Sn 5p": {"electrons_per_atom": 2.8, "centre_eV": -2.73, "lower_mark_eV": null, "upper_mark_eV": -1.3}, "C 2p": {"electrons_per_atom": 3.3, "centre_eV": -3.07, "lower_mark_eV": -4.4, "upper_mark_eV": -2.1}, "P 3p": {"electrons_per_atom": 3.8, "centre_eV": -2.91, "lower_mark_eV": -4.8, "upper_mark_eV": -0.9}}, "states_at_the_fermi_level_per_eV_per_atom": 0.26, "mean_states_per_eV_per_atom_in_ranges_from_the_fermi_level": {"−1.5 to 0 eV": 0.36, "−0.3 to 0 eV": 0.36, "0 to 0.3 eV": 0.21, "0 to 1.5 eV": 0.35}, "shares_at_the_fermi_level_percent": {"Zr 4d": 85, "Sn 5p": 4, "C 2p": 3, "P 3p": 3, "the rest": 5}, "states_at_the_fermi_level_per_eV_per_atom_of_its_element": {"Zr 4d": 0.45, "Sn 5s": 0.009, "Sn 5p": 0.087, "C 2p": 0.032, "P 3p": 0.054}}, "structure": {"cell": {"a": 3.424, "c": 13.387}, "sites": [["Zr", "2g", 0, 0, 0.3672], ["Zr", "2h", "1/3", "2/3", 0.1793], ["Sn", "1a", 0, 0, 0], ["C", "2i", "2/3", "1/3", 0.2702], ["P", "1d", "1/3", "2/3", 0.5]], "relaxed_in": "r²SCAN", "starting_structure": "a calculated one from the Open Quantum Materials Database"}, "ground_state": {"method": "r²SCAN", "program": "our DFT code", "energy_above_hull_meV_per_atom": 33, "magnetic_order": "none"}, "notes_on_the_results": {"notes": ["Part of Zr 4d lies far down, among the s bands, which pull its lower mark down to −7.9 eV, and can pull its centre too, which comes out at −2.77 eV, so neither is given as a value.", "Part of Sn 5p lies far down, among the s bands, which pull its lower mark down to −6.4 eV, so that isn't given as a value.", "Within 1.5 eV of the Fermi level the density of states, per eV and atom and averaged over about 0.1 eV, is highest (0.56) at −0.90 eV. It stays above half of that from −1.18 to −0.03 eV. Within 1.5 eV of the Fermi level it is lowest (0.19) at +0.25 eV."]}, "run_times": {"this_property": ["Our DFT code, r²SCAN single point with density of states (8 atoms, 432 k-points, 2,420-point k-mesh for the density of states): 41 s on 4 vCPUs (AMD EPYC)."]}}